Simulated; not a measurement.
{"formula": "CoPdSb", "space_group": "P4/nmm", "property": "electric field gradients and quadrupole couplings", "method": {"name": "r²SCAN", "program": "our DFT code", "known_error": "In our tests on 74 crystals, 83 quadrupole couplings of various elements lay typically 10% from the measured ones, and within 25% four times in five, though small ones can be far off."}, "notes": ["The gradients are for atoms at rest. Vzz is the tensor's principal value of largest size. A coupling is the size of eQVzz/h, for the isotope's tabulated quadrupole moment Q (Stone, IAEA, INDC(NDS)-0833, 2021).", "Spin–orbit coupling is left out, which can move the gradients at and beside Sb. In our tests it moved some heavy elements' by next to nothing, and Bi's in Bi₂Se₃ by over half.", "The gradient at Pd is what is left of large parts that cancel. In our repeats of gradients over 0.3 × 10²¹ V/m² that passed our other checks, our DFT code's and VASP's sizes differed by over a quarter at 3 of 36 sites of Pd and 12 of 55 of Pt.", "The remaining notes are on the crystal's structure and ground state.", "r²SCAN puts the magnetic metals Cr, Fe and Co too low in energy beside many of their compounds, so one that has been made can seem unstable, most of all where that element is among its competing phases."], "caution": "Some of these results are doubtful; see the notes after them.", "structure": {"origin_choice": 2, "cell": {"a": 3.894, "c": 6.322}, "sites": [["Co", "2a", 0.75, 0.25, 0], ["Pd", "2c", 0.25, 0.25, 0.3354], ["Sb", "2c", 0.25, 0.25, 0.7537]], "relaxed_in": "r²SCAN", "starting_structure": "a calculated one from the Alexandria database"}, "values": {"sites": {"Co": {"Vzz_1e21_V_per_m2": -1.42, "asymmetry": 0.0, "isotope": "59Co", "quadrupole_coupling_size_MHz": 14.4, "highest_NQR_line_MHz": 3.09}, "Pd": {"Vzz_1e21_V_per_m2": -4.33, "asymmetry": 0.0, "isotope": "105Pd", "quadrupole_coupling_size_MHz": 69.2, "highest_NQR_line_MHz": 20.7}, "Sb": {"Vzz_1e21_V_per_m2": -7.67, "asymmetry": 0.0, "Vzz_axis": "along c (towards a neighbouring Pd)", "isotope": "121Sb", "quadrupole_coupling_size_MHz": 101, "highest_NQR_line_MHz": 30.2}}}, "ground_state": {"method": "r²SCAN", "program": "our DFT code", "energy_above_hull_meV_per_atom": 183, "magnetic_order": "none"}, "notes_on_the_results": {"notes": ["By Löwdin's projections, Sb's p orbital along the axis of Vzz holds 1.21 electrons, and the two across it 1.13 each on average. These counts move charge from anions to cations, so they compare only between sites with like neighbours, and to about 0.03 electron. In our tests an imbalance of under 0.2 electron followed the gradient poorly.", "At Co and Pd, a coarser mesh of k-points may change the gradient by up to a quarter, or by 0.04 × 10²¹ V/m² where it is small."]}, "run_times": {"this_property": ["Our DFT code, r²SCAN single point with electric field gradients (6 atoms, 4,050 k-points): 11 s on 16 vCPUs (AMD EPYC).", "Our DFT code, r²SCAN single point with electric field gradients (6 atoms, 1,792 k-points): 22 s on 4 vCPUs (AMD EPYC).", "Our DFT code, r²SCAN single point (6 atoms, 968 k-points): 12 s on 4 vCPUs (AMD EPYC).", "Together these used 5.2 vCPU-minutes."]}}